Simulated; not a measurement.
{"step": "Ni(iPr-amd)2* → Ni(iPr-amd)* + iPr-amd*", "covered_by": "CH3*, 4 in the cell, or 2.4 a nm²", "abbreviations": {"iPr-amd": "N,N'-diisopropylacetamidinate, C8H17N2"}, "face": "NiAl(110)", "about": "Part of a network of reactions for the thermal atomic layer deposition of NiAl on itself. The slab was cut from the crystal at rev-vdW-DF2's lattice (a = 2.881 Å), and is 6.2 Å thick, with its lowest 50% of atoms held and Al and Ni outermost. In rev-vdW-DF2 it had the lowest surface energy of 8 endings of 5 low-index faces that aren't polar, each in its smallest cell, at chemical potentials midway between those of the film's equilibria with its two neighbouring solids. In rev-vdW-DF2's tests of this slab with Cl, CO and an adatom, a finer k-mesh than the energies' moved an energy of adsorption by up to 0.02 eV (1.2%), a wider cell (where the site was the same) by 0.01 eV (1.1%), and more held layers by 0.04 eV (2.9%), where the percentages are of those energies' mean size.", "method": "Plane-wave PAW DFT in our DFT code. rev-vdW-DF2 made the structures and vibrations, from starts that learned potentials proposed, and r²SCAN+rVV10, optB88-vdW and RPBE are single points on those structures. optB88-vdW is close kin to rev-vdW-DF2, so their agreement shows little. RPBE has no dispersion, so it binds large fragments too weakly, to the slab and to each other. A star marks what is adsorbed. Energies are electronic, with no zero-point energy unless they say so. PET-MAD ran with D3 dispersion. The slab is Al56Ni56, with its lowest 56 atoms held, in a cell of 1.64 nm² by 25 Å, with a dipole correction. Its k-mesh is 2×2 shifted for structures and 3×3 for energies, which are extrapolated from a Gaussian smearing of 0.2 eV. Each energy had a search for lower electronic states. rev-vdW-DF2's also tested for a magnet, and the other methods have spin only where it found one. In a bond or a structure the slab's atoms are marked (s) and the layer's (l), and z is from the slab's highest atom under the layer alone. Atoms count as bonded within 1.22 times the sum of their covalent radii plus 0.1 Å, and hollows of different stacking aren't told apart. Wavenumbers are with the slab held still, so by the reduced mass the stretch of a bond to one of its atoms is too low, by up to about half where that atom is much the lighter. The layer is held still too, so the stretch of a heavy atom's bond to one of its light atoms can be several times too low. The layer's copies are spectators, and whatever the equation names is added to them. Every structure has that same count, which stay whole on the slab but are arranged anew, and its energy is taken against the layer alone, as its own search arranged it, which needn't be the lowest way. What is added can squeeze the spectators into the rest of a small cell, which can cost more than on a wide face at this coverage. Only a metal atom that is added, bare or in a complex, may bond to spectators, and not if one of its ligands is their like. Any other bond to one counts as another species, and so as another step. Whether such a layer would form, or last at a process's temperature, isn't tested here. Each reactant and product is at its lowest found, in a cell of its own with the whole layer. But Ni(iPr-amd)2* was sought by landing the free molecule, so a lower form may lie behind a barrier. A path may pass through such a form, and the values still count from the given one.", "the_layer_alone_in_rev-vdW-DF2": {"copies_by_their_bonds": {"C to 1 Al": 2, "C to 1 Al and 1 Ni": 2}}, "search": "The learned potential PET-MAD began 32 scans, tried tops in 112 further arrangements of the spectators, and refined the lowest. A further search put DFT's top on the clean face among the spectators. Another search began from a low pose of Ni(iPr-amd)2* that DFT had relaxed. DFT tried only the lowest few paths, and a lower one may exist. Moves between sites, of the spectators too, are taken to be faster than the step.", "known_errors": ["Against 15 barriers of small molecules on Ru, Rh, Ir and NiAl, derived from measurements (three are those of functionals that match molecular beams, one of them RPBE), the mean absolute error was 0.41 eV (46% of the mean size) in rev-vdW-DF2, 0.50 (55%) in r²SCAN+rVV10, 0.35 (39%) in optB88-vdW and 0.16 (18%) in RPBE. On average rev-vdW-DF2 put the 7 from the gas 0.56 eV (77%) too low, the 5 splittings on the surface 0.29 eV (31%) too low and the 3 recombinations 0.28 eV (22%) too high. In rev-vdW-DF2, 29 differences between them of over 0.2 eV (0.87 on average) were 58% off, and 86% had the right sign. So rev-vdW-DF2 missed our pass mark (0.2 eV and 25%, with differences under 50% off and 85% right in sign). RPBE met it. Trends between faces are barely tested. No measured case had a halogen, a precursor or a large ligand, or was on Mo or a silicide.", "In all 26 whole reactions that were checked against tabulated enthalpies (of metal halides, carbonyls and RuO₄), all four methods put the way from the gaseous precursor to the film too far uphill, by a mean 1.6 to 1.9 eV a molecule (47% to 57% of the mean size). Their spread doesn't show this error, and how it's shared among the steps is unknown.", "That check is of clean faces. Among spectators only two values were checked, water's binding among O on Ru and CO's barrier to burning among O on Rh (with 0.44 of a layer, against the measured 0.5), and the mean absolute error was 0.18 eV (20% of the mean size) in rev-vdW-DF2, 0.33 (37%) in r²SCAN+rVV10, 0.18 (21%) in optB88-vdW and 0.27 (30%) in RPBE. These are too few for a pass.", "A lower arrangement may exist. A fragment that is no step's reactant has seldom had such a start.", "Of 161 random states and tops on covered faces, a search twice as long from another seed found one lower by over 0.1 eV for 29 (18%), by 1.12 eV at most, and only a higher one for 25. It found one for 1 of the 2 that had none.", "In 14 random cases with no spin in the narrower cells, VASP's r²SCAN+rVV10 gave the saddles' heights over their two ends within 0.008 eV of this program's on average (1.0% of their mean size), and 0.04 eV at worst."], "outcome": "On the lowest proposed path DFT couldn't converge this step's saddle, so the barrier is only an estimate, which may be too high or too low. The top is no stationary point: DFT relaxed it with its reacting coordinates held where PET-MAD's path was highest, and with springs on any other bond within the adsorbate that was about to part. Its distances from the slab were held too, as a first relaxation slid away from that point or was otherwise unsound. ", "top_above_the_reactants_eV": {"clean": {"rev-vdW-DF2": 0.21, "r²SCAN+rVV10": 0.03, "optB88-vdW": 0.19, "RPBE": 0.27}}, "top_above_the_free_molecule_eV": {"clean": {"rev-vdW-DF2": -1.86, "r²SCAN+rVV10": -2.19, "optB88-vdW": -2.18, "RPBE": 1.26}}, "in_rev-vdW-DF2": {"apart": {"Ni(iPr-amd)2*": "Ni to 1 Al and 2 Ni; N to 1 Al (×2)"}, "at_the_top": {"bonds_to_the_slab_Å": {"Ni1–Ni(s)": [2.37, 2.49], "Ni1–Al(s)": [2.46, 2.6], "N7–Al(s)": [2.04], "N34–Al(s)": [2.0], "N45–Al(s)": [2.0]}, "own_bonds_Å": {"C2–C6": 1.51, "Ni1–N7": 2.0, "C6–N7": 1.42, "N7–C8": 1.5, "C8–C10": 1.52, "C8–C14": 1.53, "C6–N18": 1.29, "N18–C19": 1.47, "C19–C21": 1.52, "C19–C25": 1.53, "C29–C33": 1.51, "C33–N34": 1.34, "N34–C35": 1.49, "C35–C37": 1.53, "C35–C41": 1.54, "C33–N45": 1.36, "N45–C46": 1.49, "C46–C48": 1.52, "C46–C52": 1.52}, "bader_charge_e": -1.64, "bader_charges_e": {"Ni1": 0.08, "C2": -0.01, "C6": 0.97, "N7": -1.22, "C8": 0.33, "C10": -0.0, "C14": 0.01, "N18": -1.12, "C19": 0.34, "C21": 0.0, "C25": 0.03, "C29": 0.02, "C33": 0.99, "N34": -1.32, "C35": 0.32, "C37": 0.01, "C41": 0.02, "N45": -1.31, "C46": 0.3, "C48": 0.02, "C52": 0.0}, "work_function_eV": {"the_layer_alone": 4.51, "with_it": 3.28}, "moment_of_the_cell_μB": 0.52, "wavenumbers_cm-1": "63i 45 62 66 69 78 86 90 95 99 111 118 123 125 128 138 147 153 159 161 171 185 193 201 215 220 225 236 245 262 273 282 288 290 301 320 329 336 342 369 387 398 403 417 422 437 461 469 481 549 565 569 599 619 703 759 779 795 803 865 874 891 893 899 903 907 916 927 930 932 936 956 994 998 999 1009 1020 1076 1099 1105 1113 1114 1121 1124 1132 1143 1151 1164 1166 1219 1267 1282 1284 1285 1299 1325 1326 1328 1332 1333 1338 1340 1345 1348 1354 1356 1365 1369 1396 1406 1411 1413 1414 1415 1417 1418 1420 1425 1431 1432 1436 1438 1439 1442 1446 1449 1449 1455 1460 1478 1590 2574 2800 2847 2884 2895 2902 2909 2915 2925 2930 2937 2939 2944 2962 2966 2971 2973 2973 2984 2992 2994 2997 3002 3003 3006 3010 3011 3016 3024 3027 3030 3035 3042 3085", "to_the_nearest_spectators_Å": ["H36–H(l) 2.16", "H51–H(l) 2.23", "H23–H(l) 2.73"]}}, "notes": ["Ni(iPr-amd)2* is bound differently on the clean face (Ni to 2 Al and 2 Ni; N to 1 Al (×2)), so the two faces' values are of unlike states.", "In RPBE the reactant lies above the free molecule at this structure, so barriers and rates from that state mean little there."], "doubts": ["The barrier to getting through the layer from the gas has no estimate here, and may be what limits this step."], "notes_on_the_results": {"doubts": ["Another path has a saddle in rev-vdW-DF2, at +0.74 eV from this top."]}, "run_times": ["a search for a fragment's layers with the learned potential PET-MAD (208 atoms): 7,229 s on 16 vCPUs (AMD EPYC).", "anneals by molecular dynamics, and relaxations with a learned potential, and not DFT (128 atoms): 159 s on one shared H100.", "relaxations with a learned potential, and not DFT (128 atoms): 1 s on one shared H100.", "rev-vdW-DF2 relaxation of a slab in our DFT code, 4 runs (128 atoms): 137 to 263 s each on 16 vCPUs (AMD EPYC, Intel Xeon).", "rev-vdW-DF2 single point on a slab in our DFT code, with a search for lower electronic states, 3 runs (128 atoms): 202 to 323 s each on 16 vCPUs (AMD EPYC, Intel Xeon).", "a search for a fragment's poses with the learned potential PET-MAD (167 atoms): 935 s on 16 vCPUs (AMD EPYC).", "a search for a step's saddles with the learned potential PET-MAD, 5 runs (167 to 183 atoms): 1,505 to 8,363 s each on 16 vCPUs (AMD EPYC, Intel Xeon).", "a search for a fragment's poses among spectators with the learned potential PET-MAD (183 atoms): 959 s on 16 vCPUs (AMD EPYC).", "rev-vdW-DF2 search for a saddle and its ends in our DFT code, with the learned potential PET-MAD choosing the steps, 3 runs (183 atoms): 2,101 to 14,797 s each on 16 vCPUs (AMD EPYC, Intel Xeon).", "r²SCAN+rVV10 single point on a slab in our DFT code, with a search for lower electronic states (128 atoms): 273 s on 16 vCPUs (AMD EPYC).", "optB88-vdW single point on a slab in our DFT code, with a search for lower electronic states (128 atoms): 210 s on 16 vCPUs (Intel Xeon).", "RPBE single point on a slab in our DFT code, with a search for lower electronic states (128 atoms): 206 s on 16 vCPUs (Intel Xeon).", "rev-vdW-DF2 relaxation of a held top in our DFT code, with the learned potential PET-MAD choosing the steps (183 atoms): 398 s on 16 vCPUs (Intel Xeon).", "rev-vdW-DF2 single point on a slab in our DFT code, with a search for lower electronic states (183 atoms): 303 s on 32 vCPUs (Intel Xeon).", "r²SCAN+rVV10 single point on a slab in our DFT code, with a search for lower electronic states (183 atoms): 243 s on 32 vCPUs (AMD EPYC).", "optB88-vdW single point on a slab in our DFT code, with a search for lower electronic states (183 atoms): 325 s on 32 vCPUs (Intel Xeon).", "RPBE single point on a slab in our DFT code, with a search for lower electronic states (183 atoms): 317 s on 32 vCPUs (Intel Xeon).", "rev-vdW-DF2 force constants of an adsorbate by finite differences in our DFT code, 10 runs (183 atoms): 1,295 to 3,497 s each on 16 vCPUs (AMD EPYC, Intel Xeon)."]}